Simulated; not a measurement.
{"formula": "Tb3InS6", "space_group": "Pnnm", "property": "surface energy and band edges", "of": {"face": "(0 1 0)", "termination": "Tb, with S at 0.49 Å and S at 1.03 Å beneath it as cut"}, "method": {"name": "r²SCAN on a slab, with HSE06 for the band edges that are marked so", "program": "our DFT code", "known_error": "In our tests on ten faces, ionisation energies were on average 0.4 eV off in HSE06 and 0.8 in r²SCAN, and up to 1.1 and 1.7 too low (MgO), and seven faces' affinities 0.3 and 0.4 eV off on average, and up to 0.9 and 1.2; the surface energy is untested."}, "notes": ["The band edges are the crystal's own, and leave out the face's states in the gap.", "The cut isn't flat, but goes round some atoms.", "The cut breaks 19.2 Tb–S (2.79 to 3.05 Å) bonds per nm², for the two new faces together.", "The band edges leave out the 4f levels of Tb, which may really lie in the gap and set the ionisation energy or the affinity.", "The slab is bare and stoichiometric. A learned potential (PET-OMat) chose its cut and starting positions, from which r²SCAN relaxed it, with its middle held. A reconstruction may have been missed.", "The remaining notes are on the crystal's structure and ground state.", "Tb is calculated as trivalent, with its 4f electrons held in the core, so their moment and levels are left out. Its PAW file is pslibrary's, regenerated with an added f projector that was set by agreement with VASP.", "The gap in r²SCAN is typically 20 to 30% too narrow, by our tests."], "values": {"surface_energy_J_per_m2": 0.94, "ionisation_energy_eV": 5.11, "electron_affinity_eV": 3.8, "ionisation_energy_hse06_eV": 5.4, "electron_affinity_hse06_eV": 3.62, "gap_at_face_eV": 0.63, "filled_surface_states_above_valence_top_eV": 0.68, "tensile_surface_stress_averaged_over_directions_N_per_m": 0.4, "outer_atoms_move_out_from_slab_middle_A": {"Tb": -0.55}}, "structure": {"cell": {"a": 13.525, "b": 16.493, "c": 3.856}, "sites": [["Tb", "4g", 0.2489, 0.1068, 0], ["Tb", "4g", 0.3106, 0.8539, 0], ["Tb", "4g", 0.4606, 0.2759, 0], ["In", "2a", 0, 0, 0], ["In", "2c", 0, 0.5, 0], ["S", "4g", 0.1122, 0.2536, 0], ["S", "4g", 0.1118, 0.8829, 0], ["S", "4g", 0.182, 0.7132, 0], ["S", "4g", 0.1917, 0.4796, 0], ["S", "4g", 0.4041, 0.5859, 0], ["S", "4g", 0.4798, 0.1046, 0]], "relaxed_in": "r²SCAN", "starting_structure": "a calculated one from the Materials Project", "slab": {"atoms": 80, "thickness_A": 33.0, "surface_cell": {"a": 3.86, "b": 13.53, "gamma": 90.0}}}, "ground_state": {"method": "r²SCAN", "program": "our DFT code", "energy_above_hull_meV_per_atom": 0, "magnetic_order_without_4f_moments": "none"}, "notes_on_the_results": {"notes": ["Another cut of this face gives 0.86 J/m².", "The remaining notes are on the crystal's structure and ground state.", "The crystal's relaxation began in space group P2_12_12 with 40 atoms in the primitive cell, and ended within 0.03 Å of the higher symmetry of space group Pnnm."]}, "run_times": {"this_property": ["The learned potential PET-OMat, first guess at the structure, which DFT may not use (40 atoms): 9 s on 4 vCPUs (AMD EPYC).", "The learned potential PET-OMat, screening and relaxations of candidate slabs, 4 runs: from 2.2 min (at most 200 atoms, 1 face) to 9.2 min (at most 128 atoms, 10 faces) on 16 vCPUs, summing to 17 min.", "Our DFT code, r²SCAN relaxation in a fixed cell, 8 runs (cell with vacuum): from 17 s (40 atoms, 5 k-points, 5 steps) to 8.4 min (160 atoms, 6 k-points, 5 steps) on 16 vCPUs, summing to 18 min.", "Our DFT code, r²SCAN single point, 21 runs: from 14 s (40 atoms, 10 k-points, cell with vacuum) to 10 min (80 atoms, 45 k-points, cell with vacuum) on 16 vCPUs, summing to 38 min.", "Our DFT code, r²SCAN single point, 2 runs (40 atoms): 61 s (4 k-points, cell with vacuum) and 76 s (18 k-points) on 4 vCPUs (Intel Xeon).", "Our DFT code, r²SCAN single point with band energies, 5 runs: from 14 s (40 atoms, 24 k-points, bands at 1 k-point) to 7.7 min (160 atoms, 12 k-points, bands at 14 k-points, cell with vacuum) on 16 vCPUs, summing to 16 min.", "Our DFT code, r²SCAN single point with band energies (40 atoms, 10 k-points, bands at 1 k-point): 44 s on 4 vCPUs (Intel Xeon).", "Our DFT code, HSE06 single point with band energies (40 atoms, 10 k-points, bands at 2 k-points): 4.7 min on 32 vCPUs (Intel Xeon).", "Our DFT code, HSE06 single point, 3 runs (40 atoms, cell with vacuum): from 9.8 min (4 k-points) to 20 min (5 k-points) on 16 vCPUs, summing to 50 min.", "Our DFT code, HSE06 single point (80 atoms, 6 k-points, cell with vacuum): 2.7 h on 32 vCPUs (Intel Xeon).", "Together these used 126 vCPU-hours.", "These runs were for 5 cuts of its faces together."]}}